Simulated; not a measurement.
{"formula": "Rb3Pm2HoSe6", "space_group": "C2/m", "property": "relaxed structure and formation energy", "method": {"name": "r²SCAN+rVV10", "program": "our DFT code"}, "notes": ["A learned potential took the relaxation's first steps, and DFT finished it. No distortion of lower symmetry was looked for, except any that an order of spins or orbitals brings, so the crystal may be unstable against one.", "The hull is built from a list of measured and predicted phases of these elements, in the same method. Most of those were relaxed by a learned potential and then loosely by DFT, which in a few left the potential's cell as it was.", "The density takes Pm's mass number as 145.", "A label such as Rb1 counts that element's sites, in the structure's order.", "The formation energy is relative to bcc Rb, double hcp Pm, hcp Ho (taken without spin, though weak 5d moments would lower that metal by about 20 meV per atom in r²SCAN with 4f frozen) and trigonal Se.", "Our list of phases has no other structure of this formula, so none was compared.", "Pm and Ho are calculated as trivalent, with their 4f electrons held in the core, so those moments and levels are left out. Their PAW files are pslibrary's, regenerated with an added f projector that was set by agreement with VASP.", "Holding 4f in the core leaves false steps in formation energy from one lanthanide to the next. The energy above the hull mostly cancels these steps. A frozen 4f shell overstates the lanthanides' contraction. In our r²SCAN tests against measured cells, insulators' volumes were typically 2% too large with Pr or Nd and 1 to 2% too small with Dy to Tm, against 0.5% too large with Y, La or Lu.", "Promethium has no stable isotope, so this crystal is radioactive.", "The gap in r²SCAN+rVV10 is usually too narrow, but the 4f levels that are left out, above all Pr's and Tb's, can really lie inside a wide gap, and make the real one narrower still."], "values": {"formation_energy_eV_per_atom": -2.03, "energy_above_hull_meV_per_atom": 2, "band_gap_eV": 2.19, "gap_is_direct": false, "least_direct_gap_eV": 2.61, "density_g_per_cm3": 5.28, "volume_Å3_per_atom": 31.05, "magnetic_order_without_4f_moments": "none", "dimensions_of_bonding": 3, "is_polar": false, "nearest_neighbours_Å": {"Ho–Se": 2.88, "Pm–Se": 2.95, "Rb–Se": 3.4}, "neighbours": {"Rb1": "6 Se (4 at 3.40 and 2 at 3.45 Å) [RbSe₆ octahedron, angles 76 to 104°]", "Rb2": "6 Se (2 at 3.40, 2 at 3.41 and 2 at 3.44 Å) [RbSe₆ octahedron, angles 75 to 103°]", "Pm": "6 Se at 2.95 Å [PmSe₆ octahedron, angles 85 to 94°]", "Ho": "6 Se at 2.88 Å [HoSe₆ octahedron]", "Se1": "1 Ho at 2.88 Å, 2 Pm at 2.95 Å and 3 Rb (2 at 3.41 and 1 at 3.45 Å)", "Se2": "1 Ho at 2.88 Å, 2 Pm at 2.95 Å and 3 Rb (2 at 3.40 and 1 at 3.44 Å)"}, "lowest_mixture_of_other_formulas": [{"formula": "RbPmSe2", "space_group": "R-3m", "share_of_atoms": 0.667, "formation_energy_eV_per_atom": -2.03, "structure_is_by_analogy": true}, {"formula": "RbHoSe2", "space_group": "R-3m", "share_of_atoms": 0.333, "formation_energy_eV_per_atom": -2.038, "structure_is_from": "the Materials Project"}], "energy_above_that_mixture_meV_per_atom": 2}, "structure": {"cell": {"a": 7.378, "b": 12.78, "c": 8.278, "beta": 107.29}, "sites": [["Rb", "2a", 0, 0, 0], ["Rb", "4g", 0, 0.3315, 0], ["Pm", "4h", 0, 0.1665, 0.5], ["Ho", "2d", 0, 0.5, 0.5], ["Se", "4i", 0.2414, 0, 0.7008], ["Se", "8j", 0.2294, 0.3372, 0.7001]], "relaxed_in": "r²SCAN+rVV10", "before_relaxation": {"source": "a calculated one from the Alexandria database", "space_group": "C2/m", "cell": {"a": 7.462, "b": 12.925, "c": 8.39, "beta": 107.26}, "sites": [["Rb", "2a", 0, 0, 0], ["Rb", "4g", 0, 0.3319, 0], ["Pm", "4h", 0, 0.1665, 0.5], ["Ho", "2d", 0, 0.5, 0.5], ["Se", "4i", 0.2401, 0, 0.6983], ["Se", "8j", 0.229, 0.3369, 0.6979]]}}, "notes_on_the_results": {"notes": ["Through its 6 Se, Pm shares edges with 3 Pm and 3 Ho. Through its 6 Se, Ho shares edges with 6 Pm. That count leaves out Rb.", "No moments survive from a start with parallel spins.", "The band gap is indirect, from Γ to the zone-boundary point k = (0, 1, 0). The least direct gap lies at a point near k = (0.5, 0.39, −0.47). Here k is in the reciprocal axes of the conventional cell."], "on_the_method": {"known_error": "On compounds with a large volume per atom in our tests, it missed measured formation enthalpies by 0.06 eV per atom and volumes by 1.7% on average. Its competing phases and elements may have used any of our builds. Put on one zero, their energies agreed within 0.13 meV per atom in nine of ten, but about one magnetic run in fifty ended in another state."}}, "run_times": {"relaxation_and_ground_state": ["The learned potential PET-OMat, first guess at the structure, which DFT may not use (12 atoms): 7 s on 4 vCPUs (AMD EPYC).", "Our DFT code, r²SCAN+rVV10 single point (12 atoms, 3×3×3 k-mesh, spin-polarised): 40 s on 4 vCPUs (Intel Xeon).", "Our DFT code, r²SCAN+rVV10 single point (12 atoms, 108 k-points): 12 s on 16 vCPUs (Intel Xeon).", "Our DFT code, r²SCAN+rVV10 relaxation (12 atoms, 3×3×3 k-mesh, 5 steps): 15 s on 16 vCPUs (Intel Xeon).", "Our DFT code, r²SCAN+rVV10 single point with band energies, 3 runs (12 atoms, 3×3×3 k-mesh): from 7 s (bands at 36 k-points) to 15 s (bands at 77 k-points) on 16 vCPUs (Intel Xeon), summing to 35 s.", "Together these used 20 vCPU-minutes."]}}